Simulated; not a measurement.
{"formula": "LaIrInGa4", "space_group": "P4/mmm", "property": "Mössbauer parameters", "of": {"nucleus": "193Ir"}, "method": {"name": "r²SCAN", "program": "dft", "known_error": "These runs use's own PAW data, which differ from the ground state's."}, "notes": ["Spin–orbit coupling is left out, which can move the gradients at and beside Ir and In. In our tests it moved some heavy elements' by next to nothing, and Bi's in Bi₂Se₃ by over half."], "structure": {"cell": {"a": 4.5, "c": 7.024}, "sites": [["La", "1a", 0, 0, 0], ["Ir", "1b", 0, 0, 0.5], ["In", "1c", 0.5, 0.5, 0], ["Ga", "4i", 0, 0.5, 0.3156]], "relaxed_in": "r²SCAN", "starting_structure": "a calculated one from the Open Quantum Materials Database"}, "values": {"sites": {"Ir": {"isomer_shift_mm_per_s": -0.2, "quadrupole_splitting_mm_per_s": 0.26, "Vzz_1e21_V_per_m2": 1.67, "asymmetry": 0, "Vzz_axis": "along c"}}}, "ground_state": {"method": "r²SCAN", "program": "dft", "energy_above_hull_meV_per_atom": 46, "magnetic_order": "none"}, "notes_on_the_results": {"notes": ["The parameters are for atoms at rest. Velocities are for the γ ray of 73 keV. The splitting has the sign of eQVzz, for the ground level's tabulated quadrupole moment Q of +751 mb (Stone, IAEA, INDC(NDS)-0833, 2021).", "By Löwdin's projections in the DFT code, Ir's d orbitals hold 8.07 electrons, and dxy + dx²−y² − (dxz + dyz)/2 − dz² is −0.09, with z along the axis of Vzz. These counts move charge from anions to cations, so they compare only between sites with like neighbours, and to about 0.03 electron. A positive imbalance makes Vzz more positive, but uneven p orbitals, which aren't counted, often outweigh it.", "The isomer shift is against Ir metal, from the density at the nucleus by a straight line that is fitted to the measured shifts of 7 sites. So few sites make the known error itself unsure, and five of them are complex ions, which we calculated in salts of our own choice."]}, "run_times": {"this_property": ["r²SCAN single point with electric field gradients (7 atoms, 2,592 k-points): 44 s on 4 vCPUs (Intel Xeon).", "r²SCAN single point with electric field gradients on a coarser k-mesh as a check (7 atoms, 1,372 k-points): 42 s on 4 vCPUs (Intel Xeon).", "r²SCAN single point (7 atoms, 640 k-points): 19 s on 4 vCPUs (AMD EPYC).", "Together these used 7.0 vCPU-minutes."]}}